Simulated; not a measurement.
{"formula": "TiCoPtZn", "space_group": "F-43m", "property": "surface energy and work function", "of": {"face": "(1 1 0)", "termination": "TiCoPtZn, with TiCoPtZn at 2.13 Å beneath it as cut"}, "method": {"name": "r²SCAN on a slab", "program": "dft", "known_error": "In our r²SCAN tests on four faces of Fe and Ni, work functions were 0.25 to 1.0 eV too low, and Fe's mean surface energy matched measurement; other magnets' are untested."}, "notes": ["The slab was started in the crystal's magnetic order, and no other was tried at the face.", "The surface stress is rough: in our test on one face of a metal, it went from 0.8 to 1.9 N/m with the mesh and the thickness.", "The moments are sizes, for each element's outermost atoms, however deep those lie. Each is within a sphere whose radius is about 0.4 of its atom's shortest bond, so a change in that bond at the face changes the value by that alone.", "The cut breaks 15.5 Co–Pt (3.02 Å), 15.5 Ti–Zn (3.02 Å), 7.8 Co–Zn (2.61 Å), 7.8 Pt–Zn (2.61 Å), 7.8 Ti–Co (2.61 Å) and 7.8 Ti–Pt (2.61 Å) bonds per nm², for the two new faces together.", "The slab is bare and stoichiometric. A learned potential (PET-OMat) chose its cut and starting positions, from which r²SCAN relaxed it. A reconstruction may have been missed, and no other thickness was tried.", "The values leave out spin–orbit coupling.", "The remaining notes are on the crystal's structure and ground state.", "r²SCAN can give a metal moments that are too large, or that the real one lacks, and can choose the wrong order."], "caution": "The crystal's structure or ground state is in some doubt; see the notes after the results.", "structure": {"cell": {"a": 6.035}, "sites": [["Ti", "4a", 0, 0, 0], ["Co", "4c", 0.25, 0.25, 0.25], ["Pt", "4d", 0.75, 0.75, 0.75], ["Zn", "4b", 0.5, 0.5, 0.5]], "relaxed_in": "r²SCAN", "starting_structure": "a calculated one from the Alexandria database", "slab": {"atoms": 24, "thickness_A": 12.8, "surface_cell": {"a": 4.27, "b": 6.03, "gamma": 90.0}}}, "values": {"surface_energy_J_per_m2": 2.11, "work_function_eV": 4.58, "tensile_surface_stress_averaged_over_directions_N_per_m": 2.7, "outer_atoms_move_out_from_slab_middle_A": {"Zn": 0.14, "Co": -0.11, "Ti": -0.05, "Pt": -0.08}, "moment_within_spheres_of_topmost_atoms_μB": {"Co": 1.67}, "their_moment_within_spheres_in_the_crystal_μB": {"Co": 1.59}}, "ground_state": {"method": "r²SCAN", "program": "dft", "energy_above_hull_meV_per_atom": 0, "magnetic_order": "antiferromagnetic"}, "notes_on_the_results": {"notes": ["The remaining notes are on the crystal's structure and ground state.", "The crystal's relaxation moved far from the starting structure.", "The crystal's relaxation began in space group I-4m2 with 4 atoms in the primitive cell, and ended within 0.03 Å of the higher symmetry of space group F-43m."]}, "run_times": {"this_property": ["The learned potential PET-OMat, first guess at the structure, which DFT may not use (8 atoms): 16 s on 4 vCPUs (Intel Xeon).", "The learned potential PET-OMat, screening and relaxations of candidate slabs, 3 runs (at most 96 atoms): from 22 s (1 face) to 99 s (8 faces) on 16 vCPUs (AMD EPYC), summing to 3.0 min.", "r²SCAN relaxation in a fixed cell, 6 runs (spin-polarised, cell with vacuum): from 75 s (16 atoms, 81 k-points, 5 steps) to 3.8 min (24 atoms, 45 k-points, 5 steps) on 16 vCPUs (Intel Xeon), summing to 14 min.", "r²SCAN single point, 10 runs (spin-polarised): from 41 s (8 atoms, 1,859 k-points) to 5.3 min (24 atoms, 104 k-points, cell with vacuum) on 16 vCPUs (Intel Xeon), summing to 24 min.", "Together these used 11 vCPU-hours.", "These runs were for 6 cuts of its faces together."]}}